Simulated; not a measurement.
{"material": "amorphous SiO₂/largely crystalline HfO₂ with an oxide layer of 75% Sr and 25% In", "family": "dipole layers between amorphous silica and largely crystalline hafnia", "design": {"dopant": "Sr", "codopant": "In", "share": 25}, "added_cations_1e14_per_cm2": {"In": 1.81, "Sr": 5.44}, "method": "Learned potentials made this structure. NEP89 quenched the two films, and PET-MAD relaxed them, and then, with every mass set to 25 u, melted the middle of the stack at 5000 K, held it at 3200 K for 4.5 ps, cooled it to 1400 K in 9 ps and then to 100 K, and relaxed it. r²SCAN at 500 eV (PAW, Γ point, dipole correction) then relaxed it for up to 12 steps, towards 0.12 eV/Å. Atoms tagged 0 stayed where the potentials put them, and those tagged 2 moved as one body. The undoped stacks' and crystalline oxides' values were calculated beforehand in the DFT code, with the same PAW files. A threshold shift is the vacuum step of a blank, which is the same stack with a layer of HfO₂, less this stack's.", "check_against_measurements": "This method missed its check: for six elements, differences between mean shifts were 0.32 V off, where 0.25 was allowed and predicting no change gives 0.44. That supports a large change's direction, and not its size. The other quantities are unchecked. No measured shift was compared for In. Measured with Sr alone, in other stacks: the most negative of five caps of unknown dose (Kirsch et al., Applied Physics Letters, 2008), whose shifts were 0.25 to 0.6 V in size (Sivasubramani et al., VLSI Symposium 2007).", "limits": "There is no silicon channel, gate metal or fixed charge, and the layer was put at the interface by hand. The potentials have no explicit long-range electrostatics. PET-MAD's energies favour large dipoles more than r²SCAN's do, so it probably exaggerates differences between layers. The slab's free faces can set its gap. The melt's height is fixed by an assumed volume for each oxide, which the added thickness mostly repeats.", "note": "This is one small glass. Its step scatters from glass to glass by 0.6 to 1.2 V, depending on the layer, so only the mean of many is a prediction. A state's shares are as the DFT code divides it among the atoms, and another division would give other shares.", "zero_of_the_shifts": "The blank only adds HfO₂ to HfO₂, which should shift nothing, yet its vacuum step lies 0.26 ± 0.05 V from that of the stack with no layer, for an unknown cause. So the zero of these shifts is unsure by about that much, and those from the blank were mostly more negative than the measured ones.", "threshold_shift_of_all_cells_V": {"mean": -1.067, "standard_error": 0.08, "cells": 127, "mean_from_the_stack_with_no_layer": -0.805}, "r2SCAN": {"vacuum_step_hafnia_less_silica_eV": 0.357, "slab_gap_eV": 3.654, "highest_filled_state_shares": {"O": 0.95, "Si": 0.0, "Hf": 0.05, "Sr": 0.0, "In": 0.0}, "lowest_empty_state_shares": {"O": 0.61, "Si": 0.1, "Hf": 0.06, "Sr": 0.1, "In": 0.13}, "threshold_shift_V": -1.722, "largest_force_left_eV_per_angstrom": 1.243, "dopants": {"In": {"effective_coordination_number": 4.93, "oxygen_bond_angstrom": 2.12, "share_of_its_oxygens_on_Si": 0.2, "share_of_its_oxygens_on_Hf": 0.8}, "Sr": {"effective_coordination_number": 5.31, "oxygen_bond_angstrom": 2.552, "share_of_its_oxygens_on_Si": 0.52, "share_of_its_oxygens_on_Hf": 0.52}}, "Si_O_Si_bridges": 43, "oxygens_on_one_Si": 10, "O_O_bonds": 0}, "structure_from_the_learned_potentials": {"cell_angstrom": [10.5, 10.5, 29.0], "elements": "O O O O O Si Si O Si Si Si Si O O O O O O Si O O O Si O Si Si O Si Si O O O O O O Si O O O O Si O O O O Si Si Si O O O Si Si Si O O O O O O O Si O O O Si O O Si Si O O Hf O O O Hf Hf O O O O Hf O O Hf O O Hf O Hf O O O Hf O O O O O Hf Hf O O O O O O O Hf O O O O O O O Hf Hf Hf Hf O O O O O Hf O O Hf Hf O O Hf Hf O O Hf Hf O Hf Hf O O O O Sr Sr Sr O O O O O Sr O Sr In Sr In O", "tags": "00011101110100101100001110110011101000110001010010101100001001111000111112211211212111211122221112222112222221121112112221112222221211211211122111111111111111111", "positions_angstrom": [[0.65, 7.372, 8.609], [7.923, 1.244, 8.838], [8.606, 9.774, 5.825], [3.632, 0.551, 14.75], [3.112, 10.07, 10.329], [8.257, 6.465, 9.802], [7.054, 9.508, 6.267], [7.302, 6.047, 11.026], [8.062, 2.844, 9.206], [6.364, 4.714, 11.033], [3.577, 5.791, 7.2], [2.983, 6.708, 15.099], [9.646, 9.429, 8.132], [1.666, 3.479, 5.273], [9.056, 7.846, 10.171], [0.365, 2.667, 7.371], [0.87, 4.109, 10.768], [2.974, 6.49, 11.185], [6.63, 6.561, 7.003], [2.725, 1.775, 6.894], [2.504, 6.864, 6.601], [7.392, 6.573, 8.447], [4.846, 0.984, 13.751], [1.533, 1.518, 11.288], [6.583, 3.416, 14.0], [6.426, 0.661, 8.575], [5.69, 0.241, 9.999], [9.763, 4.234, 10.921], [10.016, 9.482, 6.564], [9.395, 3.806, 5.5], [9.219, 2.783, 10.356], [9.356, 5.281, 9.715], [4.666, 8.696, 11.701], [0.58, 0.2, 6.381], [9.435, 4.742, 12.375], [1.262, 1.297, 7.384], [8.175, 3.65, 7.813], [7.003, 2.709, 5.574], [6.817, 3.495, 10.03], [5.066, 5.328, 10.297], [0.353, 3.848, 6.224], [1.536, 0.612, 8.813], [5.041, 6.431, 7.291], [4.412, 0.887, 12.167], [3.737, 4.37, 6.454], [3.414, 7.756, 12.27], [5.783, 1.675, 5.883], [3.136, 2.977, 5.889], [6.348, 4.144, 12.539], [4.432, 2.27, 5.156], [6.194, 0.098, 13.854], [7.929, 3.869, 6.226], [3.469, 5.241, 10.18], [1.644, 0.202, 10.332], [6.676, 9.743, 7.84], [6.801, 7.912, 6.098], [5.627, 1.62, 7.517], [6.175, 0.134, 5.441], [3.843, 6.982, 13.665], [0.434, 5.36, 6.841], [0.163, 8.031, 6.148], [10.27, 8.559, 9.34], [0.471, 9.542, 10.462], [7.926, 2.485, 14.116], [2.064, 8.522, 12.646], [0.928, 6.899, 7.054], [2.892, 5.455, 8.631], [7.207, 5.324, 6.116], [4.529, 10.216, 11.055], [1.927, 3.118, 11.544], [3.228, 3.711, 10.734], [1.927, 3.517, 13.08], [0.026, 2.524, 18.343], [1.6, 0.137, 21.831], [10.344, 8.242, 23.841], [10.376, 3.985, 19.77], [6.951, 7.716, 18.452], [3.347, 1.554, 22.315], [6.697, 7.377, 16.404], [10.382, 1.334, 20.121], [6.849, 0.184, 23.786], [10.373, 9.298, 20.042], [10.345, 6.802, 22.318], [10.335, 2.826, 16.184], [4.976, 6.337, 18.192], [8.585, 5.0, 19.715], [5.096, 7.917, 22.028], [3.307, 9.246, 19.888], [1.574, 10.373, 19.669], [3.314, 1.259, 20.252], [5.097, 9.39, 23.416], [8.608, 5.388, 21.832], [3.346, 0.184, 23.788], [8.593, 7.914, 22.03], [3.357, 2.501, 18.688], [6.78, 3.989, 19.859], [5.008, 3.672, 18.0], [6.843, 8.243, 23.844], [5.096, 2.668, 22.024], [6.848, 5.433, 23.787], [5.097, 4.14, 23.415], [1.605, 5.16, 19.69], [8.645, 6.24, 18.136], [10.349, 5.433, 23.791], [3.347, 5.435, 23.789], [3.347, 8.244, 23.842], [8.608, 0.137, 21.832], [1.599, 5.387, 21.832], [10.349, 0.182, 23.789], [8.885, 1.449, 15.864], [8.5, 3.493, 18.048], [8.597, 2.665, 22.029], [3.325, 6.549, 20.141], [8.612, 8.85, 18.129], [1.789, 3.733, 18.061], [1.596, 7.915, 22.031], [6.847, 6.509, 20.134], [3.248, 7.795, 18.4], [3.345, 6.804, 22.317], [6.844, 6.804, 22.318], [1.597, 9.39, 23.417], [1.592, 6.47, 18.174], [9.33, 0.88, 17.835], [3.37, 3.981, 20.066], [5.101, 0.141, 21.831], [10.349, 2.993, 23.839], [8.597, 9.388, 23.417], [6.845, 2.994, 23.84], [1.6, 2.665, 22.028], [1.599, 4.139, 23.416], [8.707, 10.36, 19.606], [3.349, 2.993, 23.841], [5.131, 8.849, 18.225], [5.079, 5.095, 19.756], [6.846, 1.555, 22.316], [10.345, 6.433, 20.225], [4.894, 1.117, 18.229], [8.6, 4.139, 23.416], [5.117, 10.272, 19.731], [6.958, 1.287, 19.957], [6.662, 2.459, 18.313], [10.348, 1.552, 22.315], [5.098, 5.39, 21.83], [6.747, 4.502, 15.202], [5.184, 2.555, 14.162], [9.645, 0.133, 14.637], [0.887, 6.087, 12.64], [2.423, 3.095, 15.299], [5.525, 9.669, 16.015], [1.58, 9.033, 18.017], [1.748, 1.261, 18.143], [1.387, 6.722, 14.879], [7.022, 1.415, 16.622], [3.574, 5.262, 15.584], [9.005, 5.025, 16.071], [6.918, 9.281, 19.902], [1.564, 9.512, 14.916], [10.378, 7.751, 18.566], [8.259, 0.544, 12.693], [5.466, 5.73, 16.253], [3.452, 7.876, 16.157]]}, "structure_after_r2SCAN": {"cell_angstrom": [10.5, 10.5, 29.0], "elements": "O O O O O Si Si O Si Si Si Si O O O O O O Si O O O Si O Si Si O Si Si O O O O O O Si O O O O Si O O O O Si Si Si O O O Si Si Si O O O O O O O Si O O O Si O O Si Si O O Hf O O O Hf Hf O O O O Hf O O Hf O O Hf O Hf O O O Hf O O O O O Hf Hf O O O O O O O Hf O O O O O O O Hf Hf Hf Hf O O O O O Hf O O Hf Hf O O Hf Hf O O Hf Hf O Hf Hf O O O O Sr Sr Sr O O O O O Sr O Sr In Sr In O", "tags": "00011101110100101100001110110011101000110001010010101100001001111000111112211211212111211122221112222112222221121112112221112222221211211211122111111111111111111", "positions_angstrom": [[0.65, 7.372, 8.609], [7.923, 1.244, 8.838], [8.606, 9.774, 5.825], [4.519, -0.062, 14.736], [3.143, 9.972, 10.175], [8.244, 6.446, 9.804], [7.054, 9.508, 6.267], [7.304, 5.9, 10.977], [7.998, 2.854, 9.19], [6.346, 4.561, 10.945], [3.577, 5.791, 7.2], [3.744, 5.986, 14.345], [9.646, 9.429, 8.132], [1.666, 3.479, 5.273], [9.002, 7.894, 10.171], [0.365, 2.667, 7.371], [0.892, 3.924, 10.619], [2.766, 6.37, 11.066], [6.63, 6.561, 7.003], [2.725, 1.775, 6.894], [2.504, 6.864, 6.601], [7.392, 6.573, 8.447], [5.434, 0.297, 13.472], [1.546, 1.369, 11.286], [7.297, 2.705, 13.443], [6.426, 0.661, 8.575], [5.706, 0.219, 9.948], [9.863, 4.334, 10.92], [10.016, 9.482, 6.564], [9.395, 3.806, 5.5], [9.073, 2.971, 10.38], [9.491, 5.424, 9.726], [4.798, 8.385, 11.101], [0.58, 0.2, 6.381], [9.705, 4.91, 12.387], [1.262, 1.297, 7.384], [8.175, 3.65, 7.813], [7.003, 2.709, 5.574], [6.623, 3.477, 9.753], [4.988, 5.268, 10.424], [0.353, 3.848, 6.224], [1.536, 0.612, 8.813], [5.041, 6.431, 7.291], [4.45, 0.392, 12.181], [3.737, 4.37, 6.454], [3.685, 7.502, 11.925], [5.783, 1.675, 5.883], [3.136, 2.977, 5.889], [6.702, 3.748, 12.285], [4.432, 2.27, 5.156], [6.585, -0.711, 13.084], [7.929, 3.869, 6.226], [3.392, 5.117, 10.194], [1.703, 0.127, 10.301], [6.676, 9.743, 7.84], [6.801, 7.912, 6.098], [5.627, 1.62, 7.517], [6.175, 0.134, 5.441], [4.478, 6.604, 12.98], [0.434, 5.36, 6.841], [0.163, 8.031, 6.148], [10.261, 8.528, 9.308], [0.504, 9.45, 10.45], [8.62, 1.795, 13.235], [2.611, 8.46, 12.567], [0.928, 6.899, 7.054], [2.892, 5.455, 8.631], [7.207, 5.324, 6.116], [4.58, 9.967, 10.885], [1.86, 3.005, 11.553], [3.224, 3.586, 10.802], [1.724, 3.167, 13.136], [1.113, 1.137, 17.426], [2.743, -1.282, 20.913], [11.487, 6.823, 22.923], [11.511, 2.59, 18.841], [8.127, 6.366, 17.504], [4.49, 0.135, 21.397], [7.76, 6.471, 15.475], [11.487, -0.085, 19.179], [7.992, -1.235, 22.868], [11.517, 7.853, 19.159], [11.488, 5.383, 21.4], [11.461, 1.345, 15.258], [6.048, 4.962, 17.228], [9.716, 3.631, 18.737], [6.239, 6.498, 21.11], [4.456, 7.86, 19.086], [2.705, 8.962, 18.839], [4.424, -0.129, 19.322], [6.24, 7.971, 22.498], [9.751, 3.97, 20.914], [4.49, -1.234, 22.87], [9.736, 6.496, 21.112], [4.49, 1.06, 17.73], [7.927, 2.61, 18.96], [6.099, 2.254, 17.205], [7.986, 6.824, 22.926], [6.239, 1.249, 21.106], [7.991, 4.014, 22.869], [6.24, 2.721, 22.497], [2.739, 3.736, 18.788], [9.748, 4.793, 17.101], [11.492, 4.014, 22.873], [4.49, 4.016, 22.871], [4.49, 6.826, 22.924], [9.751, -1.282, 20.914], [2.742, 3.968, 20.914], [11.492, -1.236, 22.871], [9.845, 0.151, 15.062], [9.657, 1.973, 17.151], [9.74, 1.247, 21.111], [4.495, 5.113, 19.263], [9.809, 7.443, 17.228], [2.889, 2.302, 17.109], [2.739, 6.496, 21.113], [7.992, 5.1, 19.166], [4.417, 6.424, 17.631], [4.488, 5.386, 21.399], [7.987, 5.385, 21.4], [2.74, 7.971, 22.499], [2.789, 5.05, 17.281], [10.479, -0.604, 16.814], [4.463, 2.561, 19.116], [6.244, -1.278, 20.913], [11.492, 1.574, 22.921], [9.74, 7.97, 22.499], [7.988, 1.575, 22.922], [2.743, 1.246, 21.11], [2.742, 2.72, 22.498], [9.886, 8.915, 18.73], [4.492, 1.574, 22.923], [6.279, 7.46, 17.445], [6.195, 3.707, 18.797], [7.989, 0.137, 21.398], [11.462, 5.023, 19.281], [6.078, -0.306, 17.379], [9.743, 2.72, 22.498], [6.305, 8.865, 18.88], [8.092, -0.133, 19.091], [7.76, 1.121, 17.52], [11.491, 0.133, 21.397], [6.241, 3.971, 20.912], [7.652, 3.657, 14.652], [5.942, 1.829, 13.708], [9.973, -1.143, 13.607], [0.618, 7.055, 12.65], [3.33, 2.33, 14.624], [6.547, 8.656, 15.3], [2.716, 7.637, 17.227], [2.831, -0.197, 17.255], [2.164, 6.294, 14.323], [8.0, 0.202, 15.668], [4.391, 4.49, 14.479], [10.161, 3.716, 14.687], [8.119, 7.864, 19.007], [2.533, 8.895, 15.062], [11.524, 6.288, 17.58], [8.566, -0.191, 11.884], [6.329, 5.039, 15.168], [4.59, 6.815, 15.488]]}, "run_times": ["melt and quench of 2 cells with the learned potential PET-MAD, 64 runs (161 atoms): 3,834 to 8,552 s each on 4 vCPUs (AMD EPYC).", "r²SCAN relaxation, 128 runs (161 atoms): 103 to 1,333 s each on 16 vCPUs (AMD EPYC, Intel Xeon).", "HSE06 single point, 4 runs (161 atoms): 414 to 574 s each on 16 vCPUs (AMD EPYC)."]}